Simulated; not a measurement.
{"formula": "Na3YCl6", "space_group": "P2_1/c", "property": "dielectric response", "method": {"name": "r²SCAN perturbation theory for the field, and r²SCAN+rVV10 finite displacements for the vibrations, at 0 K", "program": "dft", "known_error": "In our tests against measurements, in r²SCAN, electronic permittivities of main-group and closed-shell compounds were typically 4% too high (65 crystals)."}, "notes": ["The indices and the reflectance, at normal incidence, hold well below the gap and above the vibrations, and the polarisability is by Clausius and Mossotti's relation. A single permittivity is a mean over directions, and the single index and the reflectance follow from the mean electronic permittivity. The principal indices are listed lowest first, and the birefringence is their spread.", "Tensors have x along a and y in the plane of a and b, and a Born tensor is that of the atom at its site's listed position, with a row for each direction of the field. An element's sites are numbered in the structure's order.", "The listed frequencies are harmonic, at Γ and transverse, with each degenerate set given once. Stability away from Γ wasn't calculated.", "The remaining notes are on the crystal's structure and ground state.", "The gap of a halide in r²SCAN+rVV10 is typically 25 to 35% too narrow, by our tests."], "caution": "Some of these results are doubtful; see the notes after them.", "structure": {"cell": {"a": 6.705, "b": 7.228, "c": 11.946, "beta": 122.89}, "sites": [["Na", "2a", 0, 0, 0], ["Na", "4e", 0.2081, 0.0877, 0.7419], ["Y", "2d", 0.5, 0, 0.5], ["Cl", "4e", 0.1112, 0.1802, 0.4311], ["Cl", "4e", 0.2514, 0.6915, 0.4204], ["Cl", "4e", 0.4051, 0.063, 0.2575]], "relaxed_in": "r²SCAN+rVV10", "starting_structure": "a measured one from the Crystallography Open Database"}, "values": {"static_permittivity": null, "electronic_permittivity": 2.69, "ionic_permittivity": null, "refractive_index": 1.64, "principal_refractive_indices": [1.636, 1.638, 1.646], "birefringence": 0.01, "reflectance_below_the_gap": 0.059, "electronic_polarisability_Å3_per_formula_unit": 20.9, "static_permittivity_tensor": null, "electronic_permittivity_tensor": [[2.69, 0, 0.01], [0, 2.68, 0], [0.01, 0, 2.7]], "born_charges_e": [{"site": "Na1", "mean": 1.16, "tensor": [[1.14, 0.08, -0.1], [-0.08, 1.2, 0.02], [0.1, 0.06, 1.15]]}, {"site": "Na2", "mean": 1.16, "tensor": [[1.15, 0, 0.05], [0.04, 1.19, 0.02], [-0.02, 0.09, 1.15]]}, {"site": "Y", "mean": 3.43, "tensor": [[3.46, 0.09, 0.11], [-0.01, 3.43, -0.06], [0.04, 0.04, 3.41]]}, {"site": "Cl1", "mean": -1.15, "tensor": [[-1.43, 0.37, -0.15], [0.38, -1.12, 0.11], [-0.15, 0.08, -0.9]]}, {"site": "Cl2", "mean": -1.17, "tensor": [[-1.05, -0.36, -0.15], [-0.36, -1.55, -0.28], [-0.16, -0.28, -0.92]]}, {"site": "Cl3", "mean": -1.14, "tensor": [[-0.98, 0.03, 0.25], [0.06, -0.83, 0.17], [0.25, 0.14, -1.61]]}], "infrared_active_frequencies_cm-1": [18, 34, 67, 68, 70, 76, 87, 90, 92, 96, 103, 110, 112, 113, 127, 129, 132, 152, 154, 156, 165, 185, 186, 205, 206, 218, 222, 246, 256, 260, 263, 278, 280], "permittivity_that_each_adds": null, "other_optical_frequencies_cm-1": [52, 58, 72, 84, 87, 96, 102, 108, 116, 124, 137, 141, 148, 156, 159, 163, 180, 188, 217, 227, 230, 241, 274, 274], "highest_polar_longitudinal_frequency_cm-1": 318}, "ground_state": {"method": "r²SCAN+rVV10", "program": "dft", "energy_above_hull_meV_per_atom": 5, "magnetic_order": "none"}, "notes_on_the_results": {"notes": ["The static permittivity is too unsure to count as a result. A polar vibration, at 18 cm⁻¹, is too near zero to tell whether the crystal would distort, since for such a vibration a real frequency under 22 cm⁻¹ can't be told from an imaginary one. As calculated, the static permittivity would be 6.87 along b, and from 7.22 to 50.5 in the plane of a and c, with a mean of 21.5. The polar vibrations' mean frequency, weighted by what each adds and taken over inverse squares, is only roughly 20 cm⁻¹.", "The lowest optical vibration's kinetic energy is 67% Cl, 20% Na and 12% Y, and the highest one's 62% Cl and 37% Y.", "The structure's symmetry forbids piezoelectricity."]}, "run_times": {"this_property": ["r²SCAN+rVV10 finite-difference Γ-point phonons with their ground state (20 atoms, 24 k-points): 2.1 min on 16 vCPUs (Intel Xeon).", "r²SCAN DFPT permittivity and Born charges with their ground state (20 atoms, 24 k-points, further k-points of its own for the field's response): 14 s on 16 vCPUs (AMD EPYC).", "Together these used 37 vCPU-minutes."]}}